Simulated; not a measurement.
{"formula": "Nb2OF8", "space_group": "P2/c", "property": "orbital make-up of the electronic states", "method": {"name": "r²SCAN+rVV10, with Löwdin's projections of the states", "program": "our DFT code", "known_error": "In our tests on 61 crystals, our DFT code and VASP agreed within 0.05 eV on a centre and 1 point on a share nine times in ten, but another choice of orbitals often changes a share by 10 to 60% of itself, and typically moves a centre by 0.1 eV, or by 0.3 for an early metal's d and 0.7 for a metal's p."}, "notes": ["Our DFT code projects the states on free atoms' orbitals, made orthogonal by Löwdin's method, and our own script averages over energy, so counts and shares are approximate.", "A shell's centre is the mean energy of the middle 80% of its filled states, over all its element's atoms, and its marks are the means around their 10% and 90% points. Its count includes its share of the bonds, so a formally empty shell has one too.", "What a shell has below the lowest energy that is counted, as in the 2s bands of N, O and F, is left out, so its count can be short.", "Energies are from the valence-band top, and states are counted down to −12 eV. A shell may have gaps between its marks, so its centre is a mean and needn't be a level. Weight in a distant band can pull a mark far out, and the centre too.", "The shares of the highest filled and the lowest empty state are means over any states that are degenerate with them. Those within 0.3 eV can differ, since a flatter band nearby can outweigh that state.", "The rest of the states lies in shells that aren't named, such as most elements' outer s, or in no orbital, as between the atoms. Most metals' empty p shells aren't projected on, so their neighbours' counts and shares take in part of that weight.", "The remaining notes are on the crystal's structure and ground state.", "In a wide-gap oxide of Ti, V, Nb, Ta, Mo or W, the gap in r²SCAN+rVV10 is typically 0 to 15% below the measured edge of absorption, by our tests."], "caution": "The crystal's structure or ground state is in some doubt; see the notes after the results.", "values": {"filled_shells": {"Nb 4d": {"electrons_per_atom": 2.2, "centre_eV": -3.22, "lower_mark_eV": -4.3, "upper_mark_eV": -1.6}, "O 2p": {"electrons_per_atom": 4.7, "centre_eV": -1.08, "lower_mark_eV": -3.6, "upper_mark_eV": -0.1}, "F 2p": {"electrons_per_atom": 5.4, "centre_eV": -1.99, "lower_mark_eV": -3.7, "upper_mark_eV": -0.8}}, "shares_within_0.3_eV_of_the_valence_band_top_percent": {"O 2p": 55, "F 2p": 38, "Nb 4d": 5, "the rest": 1}, "shares_within_0.3_eV_of_the_conduction_band_bottom_percent": {"Nb 4d": 76, "F 2p": 19, "O 2p": 1, "the rest": 4}, "shares_of_the_highest_filled_state_percent": {"O 2p": 52, "F 2p": 42, "Nb 4d": 5, "the rest": 1}, "shares_of_the_lowest_empty_state_percent": {"Nb 4d": 79, "F 2p": 17, "O 2p": 1, "the rest": 3}}, "structure": {"cell": {"a": 8.514, "b": 4.965, "c": 15.336, "beta": 105.94}, "sites": [["Nb", "4g", 0.036, 0.0937, 0.1538], ["Nb", "4g", 0.422, 0.2376, 0.6197], ["O", "4g", 0.2048, 0.06, 0.6277], ["F", "2e", 0, 0.8149, 0.25], ["F", "2f", 0.5, 0.9249, 0.25], ["F", "4g", 0.0197, 0.4261, 0.0987], ["F", "4g", 0.1374, 0.069, 0.9286], ["F", "4g", 0.1485, 0.2335, 0.2775], ["F", "4g", 0.3273, 0.3804, 0.5074], ["F", "4g", 0.3518, 0.5175, 0.682], ["F", "4g", 0.3656, 0.3508, 0.8595], ["F", "4g", 0.4642, 0.105, 0.081]], "relaxed_in": "r²SCAN+rVV10", "starting_structure": "a calculated one from the Materials Project"}, "ground_state": {"method": "r²SCAN+rVV10", "program": "our DFT code", "energy_above_hull_meV_per_atom": 42, "magnetic_order": "none"}, "notes_on_the_results": {"notes": ["The remaining notes are on the crystal's structure and ground state.", "The crystal's relaxation moved far from the starting structure."]}, "run_times": {"this_property": ["Our DFT code, r²SCAN+rVV10 single point with density of states (44 atoms, 45 k-points, 308-point k-mesh for the density of states): 1.8 min on 16 vCPUs (AMD EPYC)."]}}